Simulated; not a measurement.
{"formula": "TmTi2Ga4", "space_group": "I4/mmm", "property": "Bader charges", "method": {"name": "r²SCAN, with Bader's analysis of the density", "program": "our DFT code", "known_error": "In our tests on ten compounds of lanthanides with 4f in the core, our DFT code's charge on the lanthanide was 0.03 to 0.08 e higher than VASP's, and no other element's differed by more."}, "notes": ["A Bader charge is not an oxidation state: in a salt it's usually smaller, and in an alloy it also counts how the atoms share the space.", "Our own script averages the atoms' charges, and gives any maximum of the density on a bond between two like atoms of a non-metal or metalloid to those atoms.", "Electrons between the atoms, as in an electride, count as an atom's unless the density has a maximum there.", "The remaining notes are on the crystal's structure and ground state.", "Tm is calculated as trivalent, with its 4f electrons held in the core, so their moment and levels are left out. Its PAW file is pslibrary's, regenerated with an added f projector that was set by agreement with VASP.", "r²SCAN can give a metal moments that are too large, or that the real one lacks, and can choose the wrong order."], "values": {"mean_charges_e": {"Tm": 1.5, "Ti": 1.04, "Ga": -0.9}, "mean_basin_volumes_Å3": {"Tm": 16.1, "Ti": 12.2, "Ga": 20.3}}, "structure": {"cell": {"a": 6.636, "c": 5.524}, "sites": [["Tm", "2a", 0, 0, 0], ["Ti", "4d", 0, 0.5, 0.25], ["Ga", "8h", 0.3047, 0.3047, 0]], "relaxed_in": "r²SCAN", "starting_structure": "a calculated one from the Materials Project"}, "ground_state": {"method": "r²SCAN", "program": "our DFT code", "energy_above_hull_meV_per_atom": 1, "magnetic_order_without_4f_moments": "antiferromagnetic"}, "run_times": {"this_property": ["Our DFT code, r²SCAN single point with Bader charges (14 atoms, 360 k-points, spin-polarised): 69 s on 16 vCPUs (AMD EPYC)."]}}